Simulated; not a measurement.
{"formula": "Pd8In2P", "space_group": "P4/mmm", "property": "relaxed structure and formation energy", "method": {"name": "r²SCAN", "program": "dft", "known_error": "On alloys and other crystals with few anions or none in our tests, it missed measured formation enthalpies by 0.05 eV per atom and volumes by 1.5% on average. Its competing phases and elements may have used any of our builds. Put on one zero, their energies agreed within 0.13 meV per atom in nine of ten, but about one magnetic run in fifty ended in another state."}, "notes": ["A learned potential took the relaxation's first steps, and DFT finished it. No distortion of lower symmetry was looked for, except any that an order of spins or orbitals brings, so the crystal may be unstable against one.", "The hull is built from a list of measured and predicted phases of these elements, in the same method. Most of those were relaxed by a learned potential and then loosely by DFT, which in a few left the potential's cell as it was.", "In our tests the cohesive energies of 22 transition metals missed by 0.4 eV per atom on average, and a compound carries its elements' errors in proportion.", "The states at the Fermi level are averaged over about 0.1 eV.", "A label such as Pd1 counts that element's sites, in the structure's order.", "Our list of phases has no other structure of this formula, so none was compared."], "structure": {"cell": {"a": 3.958, "c": 11.005}, "sites": [["Pd", "2e", 0, 0.5, 0.5], ["Pd", "2g", 0, 0, 0.3149], ["Pd", "4i", 0, 0.5, 0.1268], ["In", "2h", 0.5, 0.5, 0.3164], ["P", "1a", 0, 0, 0]], "relaxed_in": "r²SCAN", "before_relaxation": {"source": "a guess, made by putting other elements into a structure that a learned potential had relaxed, and scaling its cell", "space_group": "P4/mmm", "cell": {"a": 3.988, "c": 11.12}, "sites": [["Pd", "2e", 0, 0.5, 0.5], ["Pd", "2g", 0, 0, 0.3169], ["Pd", "4i", 0, 0.5, 0.1271], ["In", "2h", 0.5, 0.5, 0.3152], ["P", "1a", 0, 0, 0]]}}, "values": {"formation_energy_eV_per_atom": -0.561, "energy_above_hull_meV_per_atom": 6, "cohesive_energy_eV_per_atom": 4.29, "band_gap_eV": 0.0, "states_at_fermi_level_per_eV_per_atom": 0.25, "unenhanced_sommerfeld_coefficient_mJ_per_K2_per_mol_of_atoms": 0.58, "density_g_per_cm3": 10.71, "volume_Å3_per_atom": 15.67, "magnetic_order": "none", "dimensions_of_bonding": 3, "is_polar": false, "nearest_neighbours_Å": {"Pd–P": 2.42, "Pd–Pd": 2.79, "Pd–In": 2.8}, "neighbours": {"Pd1": "8 Pd (4 at 2.80 and 4 at 2.84 Å) and 4 In at 2.83 Å [cuboctahedron]", "Pd2": "4 In at 2.80 Å and 8 Pd (4 at 2.84 and 4 at 2.86 Å) [cuboctahedron]", "Pd3": "2 P at 2.42 Å (110° apart), 7 Pd (1 at 2.79, 4 at 2.80 and 2 at 2.86 Å) and 2 In at 2.88 Å", "In": "12 Pd (4 at 2.80, 4 at 2.83 and 4 at 2.88 Å) [cuboctahedron]", "P": "8 Pd at 2.42 Å [PPd₈ cube]"}, "shortest_distances_of_other_pairs_Å": {"In–In": 3.96}, "lowest_mixture_of_other_formulas": [{"formula": "Pd5InP", "space_group": "P4/mmm", "share_of_atoms": 0.636, "formation_energy_eV_per_atom": -0.603, "structure_is_from": "the Materials Project"}, {"formula": "Pd3In", "space_group": "I4/mmm", "share_of_atoms": 0.364, "formation_energy_eV_per_atom": -0.503, "structure_is_from": "the Materials Project"}], "energy_above_that_mixture_meV_per_atom": 6}, "notes_on_the_results": {"notes": ["The formation energy is relative to fcc Pd (ferromagnetic in r²SCAN, unlike the real metal; the moments lower that metal by about 10 meV per Pd atom), tetragonal In and black P (measured enthalpies usually start from red P or else from white P, which lies higher).", "No lower state came from starting with parallel spins."]}, "run_times": {"relaxation_and_ground_state": ["The learned potential PET-MAD, first guess at the structure, which DFT may not use (11 atoms): 12 s on 4 vCPUs (Intel Xeon).", "r²SCAN single point, 5 runs (11 atoms): from 9 s (64 k-points, spin-polarised) to 35 s (486 k-points) on 4 vCPUs, summing to 1.9 min.", "r²SCAN relaxation (11 atoms, 256 k-points, 5 steps): 9 s on 16 vCPUs (AMD EPYC).", "r²SCAN single point with band energies (11 atoms, 256 k-points, bands at 126 k-points): 8 s on 16 vCPUs (AMD EPYC).", "Together these used 13 vCPU-minutes."]}}